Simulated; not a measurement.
{"formula": "C10H12S4", "space_group": "P-1", "property": "band gap", "method": {"name": "HSE06, without phonons or spin–orbit coupling, but for the values that name the coupling", "program": "dft", "known_error": ""}, "notes": ["HSE06's band edges were sought on its k-mesh, at points where the ground state's bands lie at or near their edges, and where its own levels pointed to a narrower gap. So a place that symmetry doesn't fix is usually taken from those bands, and is only rough.", "Coordinates of k are in the reciprocal axes of the conventional cell."], "structure": {"cell": {"a": 5.945, "b": 6.604, "c": 7.619, "alpha": 106.43, "beta": 102.83, "gamma": 97.73}, "sites": [["C", "2i", 0.0064, 0.0695, 0.2575], ["C", "2i", 0.0444, 0.1428, 0.7671], ["C", "2i", 0.1569, 0.7988, 0.8098], ["C", "2i", 0.2726, 0.2984, 0.8735], ["C", "2i", 0.3935, 0.9908, 0.4401], ["H", "2i", 0.1126, 0.749, 0.9255], ["H", "2i", 0.1489, 0.6537, 0.6935], ["H", "2i", 0.2541, 0.4189, 0.9992], ["H", "2i", 0.3385, 0.8901, 0.8604], ["H", "2i", 0.3345, 0.3847, 0.7844], ["H", "2i", 0.4085, 0.2158, 0.9213], ["S", "2i", 0.1862, 0.7462, 0.3299], ["S", "2i", 0.2972, 0.2095, 0.3818]], "relaxed_in": "r²SCAN+rVV10", "starting_structure": "a measured one from the Crystallography Open Database"}, "values": {"band_gap_eV": 2.42, "gap_type": "indirect", "valence_top_at": "zone-boundary point k = (0, 0.5, −0.5)", "conduction_bottom_at": "Γ", "least_direct_gap_eV": 2.56, "least_direct_gap_at": "near k = (0.02, 0.22, −0.17)", "band_gap_with_spin_orbit_eV": 2.42}, "ground_state": {"method": "r²SCAN+rVV10", "program": "dft", "energy_above_hull_meV_per_atom": 149, "band_gap_eV": 1.58, "magnetic_order": "none"}, "notes_on_the_results": {"notes": ["Spin–orbit coupling doesn't change the gap in r²SCAN on this structure, and so is taken not to change HSE06's.", "The remaining notes are on the crystal's structure and ground state.", "Its volume ends 5% smaller than in the measured structure from which it began. The calculation leaves out thermal and zero-point expansion."]}, "run_times": {"this_property": ["HSE06 single point with band energies (26 atoms, 45 k-points, bands at 8 k-points): 22 s on 16 vCPUs (AMD EPYC).", "r²SCAN single point, 2 runs (26 atoms): 5 s (45 k-points) and 11 s (175 k-points) on 16 vCPUs (AMD EPYC).", "r²SCAN single point with band energies, 3 runs (26 atoms, 45 k-points): from 4 s (bands at 15 k-points) to 11 s (bands at 180 k-points) on 16 vCPUs (AMD EPYC), summing to 22 s.", "r²SCAN+SOC single point with band energies (26 atoms, 45 k-points, with a search for the band edges over many further k-points): 11 s on 16 vCPUs (AMD EPYC).", "Together these used 19 vCPU-minutes.", "Of these, the runs added for a study of the band edges with spin–orbit coupling (methods run: r²SCAN, r²SCAN+SOC) used 13 vCPU-minutes.", "A calculation may also rest on runs that weren't added for it."]}}